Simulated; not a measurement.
{"formula": "Mn3ClF5", "space_group": "Cmmm", "property": "orbital make-up of the electronic states", "method": {"name": "r²SCAN+U (U = 1.7 eV on Mn), with Löwdin's projections of the states", "program": "our DFT code", "known_error": "In our tests on eleven compounds of Cr to Ni, VASP's U, which acts on other orbitals than our DFT code's, gave the d states 1 to 9 points more of the valence edge, in one made the lowest empty state another band's, and moved the d states' centre up by up to 0.4 eV and the anion's p down by up to 0.6 in the five where those were compared, while another choice of orbitals often changes a share by 10 to 60% of itself."}, "notes": ["Our DFT code projects the states on free atoms' orbitals, made orthogonal by Löwdin's method, and our own script averages over energy, so counts and shares are approximate.", "A shell's centre is the mean energy of the middle 80% of its filled states, over all its element's atoms, and its marks are the means around their 10% and 90% points. Its count includes its share of the bonds, so a formally empty shell has one too.", "What a shell has below the lowest energy that is counted, as in the 2s bands of N, O and F, is left out, so its count can be short.", "Energies are from the valence-band top, and states are counted down to −12 eV. A shell may have gaps between its marks, so its centre is a mean and needn't be a level. Weight in a distant band can pull a mark far out, and the centre too.", "The U lowers the filled states of the shell that it acts on and raises the empty ones, so these figures depend on its size.", "The shares of the highest filled and the lowest empty state are means over any states that are degenerate with them. Those within 0.3 eV can differ, since a flatter band nearby can outweigh that state.", "The remaining notes are on the crystal's structure and ground state.", "In our tests on five chlorides and bromides, the gap in r²SCAN with a U was up to 1.5 eV too narrow. We have tested no fluoride, whose gap may be several eV too narrow.", "r²SCAN+U can choose the wrong magnetic order, or give one to a crystal that really has none."], "caution": "Some of these results are doubtful; see the notes after them.", "structure": {"cell": {"a": 6.804, "b": 22.372, "c": 3.399}, "sites": [["Mn", "2a", 0, 0, 0], ["Mn", "2c", 0.5, 0, 0.5], ["Mn", "4i", 0, 0.3403, 0], ["Mn", "4j", 0, 0.1891, 0.5], ["Cl", "4i", 0, 0.1075, 0], ["F", "4h", 0.1969, 0, 0.5], ["F", "4i", 0, 0.2433, 0], ["F", "4i", 0, 0.4364, 0], ["F", "8q", 0.19, 0.3259, 0.5]], "relaxed_in": "r²SCAN+U (U = 1.7 eV on Mn)", "starting_structure": "a calculated one from the Alexandria database"}, "values": {"filled_shells": {"Mn 3d": {"electrons_per_atom": 5.1, "centre_eV": -2.26, "lower_mark_eV": -5.3, "upper_mark_eV": -0.7}, "Cl 3p": {"electrons_per_atom": 5.6, "centre_eV": -2.88, "lower_mark_eV": -5.0, "upper_mark_eV": -1.1}, "F 2p": {"electrons_per_atom": 5.8, "centre_eV": -4.67, "lower_mark_eV": -6.0, "upper_mark_eV": -2.6}}, "shares_within_0.3_eV_of_the_valence_band_top_percent": {"Mn 3d": 47, "Cl 3p": 39, "F 2p": 12, "the rest": 1}, "shares_within_0.3_eV_of_the_conduction_band_bottom_percent": {"Mn 3d": 3, "F 2p": 2, "Cl 3p": 1, "the rest": 94}, "shares_of_the_highest_filled_state_percent": {"Cl 3p": 44, "Mn 3d": 44, "F 2p": 12, "the rest": 1}, "shares_of_the_lowest_empty_state_percent": {"Mn 3d": 3, "F 2p": 1, "the rest": 96}}, "ground_state": {"method": "r²SCAN+U", "program": "our DFT code", "energy_above_hull_meV_per_atom": 37, "magnetic_order": "ferrimagnetic"}, "notes_on_the_results": {"notes": ["The rest of the states lies in shells that aren't named, such as most elements' outer s, or in no orbital, as between the atoms. At the conduction-band bottom it is so large that the named shells are a poor description. Most metals' empty p shells aren't projected on, so their neighbours' counts and shares take in part of that weight."]}, "run_times": {"this_property": ["Our DFT code, r²SCAN+U single point with density of states (18 atoms, 128 k-points, 1,296-point k-mesh for the density of states, spin-polarised): 3.9 min on 16 vCPUs (Intel Xeon)."]}}